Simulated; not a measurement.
{"step": "SiH2Cl2* → SiH2Cl* + Cl*", "covered_by": "F*, 20 in the cell, or 14.8 a nm²", "face": "Mo₃Si(110)", "about": "Part of a network of reactions for the thermal atomic layer deposition of Mo3Si on itself. The slab was cut from the crystal at rev-vdW-DF2's lattice (a = 4.891 Å), and is 6.7 Å thick, with its lowest 44% of atoms held and Si outermost. In rev-vdW-DF2 it had the lowest surface energy of 15 endings of 5 low-index faces that aren't polar, each in its smallest cell, at chemical potentials midway between those of the film's equilibria with its two neighbouring solids. In rev-vdW-DF2's tests of this slab with Cl, CO and an adatom, a finer k-mesh than the energies' moved an energy of adsorption by up to 0.008 eV (0.5%), a wider cell (where the site was the same) by 0.005 eV (0.3%), and more held layers by 0.05 eV (3.1%), where the percentages are of those energies' mean size.", "method": "Plane-wave PAW DFT in our DFT code. rev-vdW-DF2 made the structures and vibrations, from starts that learned potentials proposed, and r²SCAN+rVV10, optB88-vdW and RPBE are single points on those structures. optB88-vdW is close kin to rev-vdW-DF2, so their agreement shows little. RPBE has no dispersion, so it binds large fragments too weakly, to the slab and to each other. A star marks what is adsorbed. Energies are electronic, with no zero-point energy unless they say so. PET-MAD ran with D3 dispersion. The slab is Mo48Si24, with its lowest 32 atoms held, in a cell of 1.35 nm² by 25 Å, with a dipole correction. Its k-mesh is 2×2 shifted for structures and 3×3 shifted for energies, which are extrapolated from a Gaussian smearing of 0.2 eV. Each energy had a search for lower electronic states. rev-vdW-DF2's also tested for a magnet, and the other methods have spin only where it found one. In a bond or a structure the slab's atoms are marked (s) and the layer's (l), and z is from the slab's highest atom under the layer alone. Atoms count as bonded within 1.22 times the sum of their covalent radii plus 0.1 Å, and hollows of different stacking aren't told apart. Wavenumbers are with the slab held still, so by the reduced mass the stretch of a bond to one of its atoms is too low, by up to about half where that atom is much the lighter. The layer is held still too, so the stretch of a heavy atom's bond to one of its light atoms can be several times too low. The layer's copies are spectators, and whatever the equation names is added to them. Every structure has that same count, which stay whole on the slab but are arranged anew, and its energy is taken against the layer alone, as its own search arranged it, which needn't be the lowest way. What is added can squeeze the spectators into the rest of a small cell, which can cost more than on a wide face at this coverage. Only a metal atom that is added, bare or in a complex, may bond to spectators, and not if one of its ligands is their like. Any other bond to one counts as another species, and so as another step. Whether such a layer would form, or last at a process's temperature, isn't tested here. Each reactant and product is at its lowest found, in a cell of its own with the whole layer. But SiH2Cl2* was sought by landing the free molecule, so a lower form may lie behind a barrier. A path may pass through such a form, and the values still count from the given one.", "the_layer_alone_in_rev-vdW-DF2": {"copies_by_their_bonds": {"F to 1 Mo and 1 Si": 13, "F to 1 Si": 7}, "it_rebuilds_the_face": "It moves atoms of the slab by up to about 1.2 Å."}, "search": "The learned potential PET-MAD began 36 scans and 80 guesses with the bonds half made, tried tops in 144 further arrangements of the spectators, and refined the lowest. DFT tried 1 of its lowest paths, and a lower one may exist. Moves between sites, of the spectators too, are taken to be faster than the step.", "known_errors": ["Against 15 barriers of small molecules on Ru, Rh, Ir and NiAl, derived from measurements (three are those of functionals that match molecular beams, one of them RPBE), the mean absolute error was 0.41 eV (46% of the mean size) in rev-vdW-DF2, 0.50 (55%) in r²SCAN+rVV10, 0.35 (39%) in optB88-vdW and 0.16 (18%) in RPBE. On average rev-vdW-DF2 put the 7 from the gas 0.56 eV (77%) too low, the 5 splittings on the surface 0.29 eV (31%) too low and the 3 recombinations 0.28 eV (22%) too high. In rev-vdW-DF2, 29 differences between them of over 0.2 eV (0.87 on average) were 58% off, and 86% had the right sign. So rev-vdW-DF2 missed our pass mark (0.2 eV and 25%, with differences under 50% off and 85% right in sign). RPBE met it. Trends between faces are barely tested. No measured case had a halogen, a precursor or a large ligand, or was on Mo or a silicide.", "That check is of clean faces. Among spectators only two values were checked, water's binding among O on Ru and CO's barrier to burning among O on Rh (with 0.44 of a layer, against the measured 0.5), and the mean absolute error was 0.18 eV (20% of the mean size) in rev-vdW-DF2, 0.33 (37%) in r²SCAN+rVV10, 0.18 (21%) in optB88-vdW and 0.27 (30%) in RPBE. These are too few for a pass.", "A lower arrangement may exist. A fragment that is no step's reactant has seldom had such a start.", "Of 161 random states and tops on covered faces, a search twice as long from another seed found one lower by over 0.1 eV for 29 (18%), by 1.12 eV at most, and only a higher one for 25. It found one for 1 of the 2 that had none.", "In 14 random cases with no spin in the narrower cells, VASP's r²SCAN+rVV10 gave the saddles' heights over their two ends within 0.008 eV of this program's on average (1.0% of their mean size), and 0.04 eV at worst."], "outcome": "The top is a saddle that was converged on DFT's forces, with a negative curvature along its mode. DFT relaxations from its two sides gave the structures before and after it. Those could stop at 0.05 eV/Å, so either may be a shelf and no true minimum.", "top_above_the_reactants_eV": {"covered": {"r²SCAN+rVV10": 2.23, "optB88-vdW": 2.48, "RPBE": 3.46}, "clean": {"rev-vdW-DF2": 0.31, "r²SCAN+rVV10": 0.32, "optB88-vdW": 0.33, "RPBE": 0.35}}, "top_above_the_free_molecule_eV": {"covered": {"r²SCAN+rVV10": 1.89, "RPBE": 3.58, "signs": "agree"}, "clean": {"rev-vdW-DF2": -1.25, "r²SCAN+rVV10": -1.35, "optB88-vdW": -1.11, "RPBE": -0.42}}, "top_above_the_products_eV": {"covered": {"r²SCAN+rVV10": 2.19, "optB88-vdW": 2.06, "RPBE": 1.87}, "clean": {"rev-vdW-DF2": 0.21, "r²SCAN+rVV10": 0.09, "optB88-vdW": 0.29, "RPBE": 0.18}}, "reaction_energy_eV": {"covered": {"rev-vdW-DF2": 0.3, "r²SCAN+rVV10": 0.04, "optB88-vdW": 0.42, "RPBE": 1.58, "range": "1.54 eV, 263% of their mean size (0.38 eV without RPBE)", "signs": "agree"}, "clean": {"rev-vdW-DF2": 0.11, "r²SCAN+rVV10": 0.23, "optB88-vdW": 0.04, "RPBE": 0.17}}, "rise_of_the_top_from_the_clean_face_eV": {"r²SCAN+rVV10": 3.23, "optB88-vdW": 3.12, "RPBE": 3.99, "signs": "agree"}, "rates": {"about": "By transition-state theory, at kT/h over the highest in free energy of the top and the two sides, with no tunnelling, diffusion or count of equivalent paths. Where two fragments meet, a constant is per site, and is to be multiplied by both coverages. The adsorbate's atoms vibrate harmonically on a rigid slab, with imaginary modes and those under 50 cm⁻¹ raised to that, which understates the entropy of what is loosely bound. They leave out the layer's own vibrations and the entropy of its arrangements.", "°C": [200, 300, 400], "forward": {"rev-vdW-DF2_zero_point_change_to_the_top_eV": -0.03, "rev-vdW-DF2_prefactor_over_the_top_at_300_°C_per_s": "3.5e+11", "log10_rate_constant_per_s": {"rev-vdW-DF2": [-13.1, -8.8, -5.8], "r²SCAN+rVV10": [-12.0, -7.8, -4.9], "optB88-vdW": [-14.6, -10.0, -6.8], "RPBE": [-25.0, -18.6, -14.1], "range": [13.0, 10.8, 9.2], "range_without_RPBE": [2.6, 2.2, 1.9]}}, "backward": {"rev-vdW-DF2_zero_point_change_to_the_top_eV": -0.03, "rev-vdW-DF2_prefactor_over_the_top_at_300_°C_per_s": "6.6e+13", "log10_rate_constant_per_s": {"rev-vdW-DF2": [-7.6, -3.8, -1.1], "r²SCAN+rVV10": [-9.2, -5.1, -2.3], "optB88-vdW": [-7.9, -4.0, -1.3], "RPBE": [-5.9, -2.4, 0.1], "range": [3.3, 2.7, 2.4], "range_without_RPBE": [1.6, 1.3, 1.2]}}, "from_the_gas": {"about": "Of an ideal gas that is trapped at every collision, and then either leaves or takes this step, on 15 sites a nm². It assumes a free way to where the path begins, which may be a ready hole in the layer, so the real chance may be orders of magnitude lower.", "collisions_per_site_and_s_at_10_Pa": [8000.0, 7300.0, 6700.0], "log10_chance_per_collision_if_the_way_in_is_free": {"rev-vdW-DF2": [-26.0, -22.1, -19.3], "r²SCAN+rVV10": [-24.6, -20.9, -18.3], "optB88-vdW": [-26.0, -22.0, -19.3], "RPBE": [-42.6, -35.8, -30.9], "range": [18.0, 14.9, 12.6], "range_without_RPBE": [1.4, 1.2, 1.0]}}}, "in_rev-vdW-DF2": {"apart": {"SiH2Cl2*": "it lies clear of the slab", "Cl*": "Cl to 2 Mo", "SiH2Cl*": "Si to 2 Mo and 2 Si; H to 1 Mo"}, "along_the_path": {"before": {"eV_against_the_top_on_the_structures_mesh": -1.6, "parting_Si2–Cl5_Å": 2.08, "bonded": "no bond to the slab"}, "top": {"eV_against_the_top_on_the_structures_mesh": 0.0, "parting_Si2–Cl5_Å": 2.42, "bonded": "Cl to 1 Si"}, "after": {"eV_against_the_top_on_the_structures_mesh": -0.84, "parting_Si2–Cl5_Å": 3.24, "bonded": "Si to 1 Si; Cl to 1 Si"}}, "at_the_top": {"bonds_to_the_slab_Å": {"Cl5–Si(s)": [2.38]}, "own_bonds_Å": {"Si2–H3": 1.48, "Si2–H4": 1.49, "Si2–Cl5": 2.42}, "bader_charge_e": -0.07, "bader_charges_e": {"Cl1": -0.7, "Si2": 2.44, "H3": -0.6, "H4": -0.59, "Cl5": -0.62}, "work_function_eV": {"the_layer_alone": 6.29, "with_it": 5.74}, "wavenumbers_cm-1": "232i 51 64 93 105 154 180 205 504 554 601 764 959 2154 2212", "to_the_nearest_spectators_Å": ["H4–F(l) 2.66", "H4–F(l) 2.71", "Cl5–F(l) 2.74"], "structure_Å": "Cl1 0.00 0.00 2.90; Si2 -1.88 -0.35 2.19; H3 -2.76 -0.94 3.22; H4 -2.43 0.97 1.79; Cl5 -1.45 -2.66 1.63; Si(s) -1.67 -3.91 -0.39; F(l) -4.37 2.21 0.45; F(l) -1.19 2.97 0.44; F(l) -3.20 -4.31 0.30"}}, "notes": ["SiH2Cl2* is bound differently on the clean face (Si to 2 Mo and 2 Si; H to 1 Mo (×2)), so the two faces' values are of unlike states.", "The two faces' tops are bound in unlike ways, so their difference includes a change of path.", "In RPBE the reactant lies above the free molecule at this structure, so barriers and rates from that state mean little there."], "doubts": ["Some of these results are doubtful; see the notes after them."], "notes_on_the_results": {"doubts": ["SiH2Cl2*, with the layer, moves an atom of the slab by about 1.17 Å, so it doesn't simply lie on the face as that was cut.", "On PET-MAD 25 of 112 starts of SiH2Cl2* broke up, so it may split where it reaches the slab, as most of those starts put it in a ready hole in the layer. Its state is only the lowest that stayed whole.", "In rev-vdW-DF2 2 of 3 starts of SiH2Cl2* on the clean face didn't stay as they were. The lowest of those became SiHCl2* + H*, 0.31 eV above the given state, which may be short-lived.", "Cl*, with the layer, moves an atom of the slab by about 1.22 Å, so it doesn't simply lie on the face as that was cut.", "SiH2Cl*, with the layer, moves an atom of the slab by about 1.39 Å, so it doesn't simply lie on the face as that was cut.", "The top, with the layer, moves an atom of the slab by about 1.0 Å, so it doesn't simply lie on the face as that was cut."]}, "run_times": ["a search for a fragment's layers with the learned potential PET-MAD (104 atoms): 5,550 s on 16 vCPUs (AMD EPYC).", "anneals by molecular dynamics, and relaxations with a learned potential, and not DFT (92 atoms): 136 s on one shared H100.", "relaxations with a learned potential, and not DFT (92 atoms): 2 s on one shared H100.", "rev-vdW-DF2 relaxation of a slab in our DFT code, 5 runs (92 atoms): 92 to 114 s each on 16 vCPUs (AMD EPYC).", "rev-vdW-DF2 single point on a slab in our DFT code, with a search for lower electronic states, 4 runs (92 to 97 atoms): 50 to 447 s each on 16 vCPUs (AMD EPYC, Intel Xeon).", "a search for a fragment's poses with the learned potential PET-MAD (77 atoms): 263 s on 16 vCPUs (AMD EPYC).", "a search for a step's saddles with the learned potential PET-MAD, 2 runs (77 to 97 atoms): 544 to 3,989 s each on 16 vCPUs (AMD EPYC, Intel Xeon).", "a search for a fragment's poses among spectators with the learned potential PET-MAD (97 atoms): 1,131 s on 16 vCPUs (AMD EPYC).", "rev-vdW-DF2 search for a saddle and its ends in our DFT code, with the learned potential PET-MAD choosing the steps (97 atoms): 1,646 s on 16 vCPUs (Intel Xeon).", "r²SCAN+rVV10 single point on a slab in our DFT code, with a search for lower electronic states, 2 runs (92 to 97 atoms): 194 to 240 s each on 16 vCPUs (AMD EPYC).", "optB88-vdW single point on a slab in our DFT code, with a search for lower electronic states, 2 runs (92 to 97 atoms): 97 to 208 s each on 16 vCPUs (Intel Xeon).", "RPBE single point on a slab in our DFT code, with a search for lower electronic states, 2 runs (92 to 97 atoms): 67 to 86 s each on 16 vCPUs (Intel Xeon).", "rev-vdW-DF2 force constants of an adsorbate by finite differences in our DFT code (97 atoms): 571 s on 16 vCPUs (AMD EPYC)."]}